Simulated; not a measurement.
{"material": "amorphous Si₈₇Sr₁₃ oxide", "family": "silicate glasses and oxynitrides", "design": {"base": "Si", "second": "Sr", "second_percent": 13, "third": null, "third_percent": 0, "fourth": null, "fourth_percent": 0, "nitrogen": 0}, "nominal_atomic_percent": {"O": 65.16, "Si": 30.31, "Sr": 4.53}, "method": "One cell of this glass, which learned potentials quenched from the melt and DFT then relaxed. One cell's values scatter about the glass's. Springs kept the hot anions from pairing. So fast a quench leaves more disorder than a real glass has, and the composition may really crystallise or unmix. VASP then calculated the cells in r²SCAN+rVV10 at one k-point, without spin. A cell counts as relaxed if no force is over 0.15 eV/Å. A learned potential proposes how the ions follow a strain or a field, and directions in which it slides are pinned. That can leave one cell's modulus a fifth too high. The moduli are Voigt's averages, an upper bound. Neighbours are counted within 1.32 times the cation's usual distance to its three nearest anions, and their means are over the cations. The mean bond length averages each kind of bond's median. The formation energy is from the elements' crystals and molecules, whose runs had their own cutoff and k-meshes, with no correction. The electrons' responses are plain r²SCAN's. The spectrum is of independent electrons on a finer mesh, with the empty bands raised by HSE06's shift. Tauc's line is fitted where α is 30,000 to 200,000 per cm, and no gap is given where it ends well below the cells' lowest transitions. The index is at 633 nm, from ε∞ in a finite field, with that spectrum's dispersion.", "check_against_measurements": {"summary": "Against measurements on dense films and bulk glasses of oxides and oxynitrides, this method's mean error, and its root-mean-square error in a change, were: density 1% low and 5% (45 cases); Young's modulus 18% low and 21% (29 cases); index 1% high and 3% (34 cases); dielectric constant κ 3% low and 37% (76 cases); Tauc gap 13% low and 23% (31 cases, and 1 with no value). Over amorphous materials of all sorts, they were 1% high and 2% for 50 bond lengths, and 1% high and 13% for 53 coordination numbers. No formation energy or thermal conductivity was compared.", "properties": {"density": {"bar": "met", "least_change_taken_as_resolved": "12%"}, "Young's modulus": {"bar": "missed, with an error in a change of 21% (23% among films), against a bar of 11% and 64% for predicting no change", "least_change_taken_as_resolved": "26%"}, "refractive index": {"bar": "missed, with an error in a change of 4.1% among films, against a bar of 3.5% and 19% for predicting no change", "least_change_taken_as_resolved": "7%"}, "dielectric constant κ": {"bar": "missed, with an error in a change of 37% (45% among films), against a bar of 15% and 90% for predicting no change", "least_change_taken_as_resolved": "57%"}, "Tauc gap": {"bar": "missed, with an error in a change of 23%, against a bar of 9% and 39% for predicting no change", "least_change_taken_as_resolved": "26%"}, "mean bond length": {"bar": "missed, with an error in a change of 2.7% among films, against a bar of 2% and 22% for predicting no change", "least_change_taken_as_resolved": "4%"}, "mean coordination number": {"bar": "missed, with an error in a change of 13% (15% among films), against a bar of 10% and 69% for predicting no change", "least_change_taken_as_resolved": "17%"}}}, "atoms_in_the_cell": {"O": 65, "Si": 30, "Sr": 5}, "density_g_per_cm3": 2.607, "youngs_modulus_gpa": 60.68, "mean_coordination": 4.371, "mean_bond_length_angstrom": 1.835, "formation_energy_ev_per_atom": -3.043, "bulk_modulus_gpa": 38.981, "shear_modulus_gpa": 24.457, "failures": [], "structure_from_the_learned_potential": {"cubic_cell_side_angstrom": 11.455, "positions_angstrom": {"O": [[0.31, 2.595, 5.826], [4.991, 1.788, 6.348], [2.957, 0.006, 2.712], [5.167, 8.711, 2.044], [7.351, 1.674, 7.366], [5.713, 7.739, 8.368], [6.87, 3.431, 5.341], [9.411, 2.46, 8.791], [3.542, 3.19, 8.138], [2.878, 8.099, 0.963], [1.144, 4.8, 6.923], [1.615, 10.992, 5.041], [8.253, 5.549, 4.28], [2.515, 5.491, 8.988], [3.188, 6.085, 5.004], [2.791, 3.022, 5.731], [5.475, 5.774, 3.865], [9.883, 1.155, 6.564], [6.027, 10.197, 6.019], [3.917, 10.728, 0.245], [8.121, 3.253, 2.952], [4.257, 1.175, 9.967], [1.197, 4.552, 4.266], [3.644, 9.71, 6.947], [8.968, 11.27, 8.491], [7.413, 7.801, 3.015], [9.458, 3.388, 5.197], [7.973, 3.293, 0.291], [4.741, 6.24, 1.329], [0.292, 8.088, 1.226], [9.25, 10.473, 10.92], [1.076, 9.938, 7.528], [2.855, 10.554, 9.24], [10.505, 9.192, 8.972], [10.887, 1.718, 0.416], [11.344, 0.186, 9.762], [5.057, 7.965, 10.922], [3.414, 4.576, 2.835], [6.763, 10.333, 3.416], [10.327, 1.114, 3.965], [9.873, 7.095, 2.78], [3.299, 1.747, 0.88], [8.511, 10.079, 5.438], [9.282, 8.014, 0.409], [3.653, 3.732, 10.612], [5.371, 5.697, 6.587], [5.078, 7.901, 5.459], [3.97, 9.907, 4.358], [1.747, 6.63, 2.818], [0.828, 7.283, 8.19], [7.957, 5.568, 1.683], [5.869, 3.974, 1.917], [1.697, 9.214, 3.136], [5.425, 10.183, 9.568], [9.968, 9.776, 2.349], [1.418, 11.353, 0.538], [7.498, 8.672, 9.994], [1.686, 1.921, 10.327], [7.304, 9.671, 0.994], [7.596, 5.966, 8.174], [10.6, 8.43, 6.492], [5.162, 5.19, 9.077], [7.057, 0.89, 4.9], [11.313, 4.905, 9.136], [2.669, 0.821, 7.319]], "Si": [[2.9, 0.189, 1.154], [8.147, 3.926, 4.448], [4.132, 11.006, 10.109], [1.671, 8.034, 2.035], [1.011, 5.671, 8.345], [10.229, 8.334, 1.74], [3.259, 2.191, 10.789], [0.078, 8.659, 7.747], [8.378, 6.498, 2.951], [10.072, 10.664, 9.525], [2.525, 10.647, 7.638], [3.528, 2.154, 6.88], [7.163, 10.718, 4.949], [6.686, 9.103, 2.399], [7.481, 3.985, 1.6], [6.552, 1.972, 5.989], [0.545, 0.945, 11.108], [4.451, 7.772, 0.949], [4.782, 6.34, 5.227], [4.895, 5.115, 2.472], [6.025, 6.108, 8.037], [4.636, 9.429, 5.717], [1.371, 3.799, 5.669], [8.334, 9.184, 11.311], [2.515, 10.442, 3.895], [3.731, 4.456, 9.158], [10.338, 2.019, 5.245], [2.387, 5.478, 3.704], [5.87, 8.63, 9.718], [8.86, 1.326, 7.832]], "Sr": [[0.278, 2.555, 8.386], [8.325, 8.466, 7.228], [9.244, 0.876, 1.828], [8.908, 4.543, 9.838], [10.827, 10.149, 4.665]]}}, "structure_relaxed_by_dft": {"cubic_cell_side_angstrom": 11.391, "positions_angstrom": {"O": [[0.344, 2.562, 5.779], [4.992, 1.828, 6.343], [3.131, 11.273, 2.767], [5.095, 8.664, 2.036], [7.334, 1.646, 7.367], [5.675, 7.648, 8.289], [6.87, 3.483, 5.413], [9.433, 2.448, 8.747], [3.474, 3.162, 8.139], [2.828, 8.082, 0.891], [1.156, 4.747, 6.94], [1.51, 10.944, 4.95], [8.207, 5.587, 4.307], [2.552, 5.499, 8.976], [3.21, 6.154, 4.975], [2.809, 3.043, 5.694], [5.472, 5.737, 3.821], [9.829, 1.136, 6.493], [5.713, 10.364, 5.76], [3.984, 10.651, 0.257], [8.039, 3.276, 3.003], [4.315, 1.192, 9.944], [1.171, 4.621, 4.296], [3.607, 9.587, 6.955], [8.987, 11.202, 8.452], [7.363, 7.814, 2.989], [9.457, 3.424, 5.189], [7.96, 3.206, 0.361], [4.682, 6.204, 1.299], [0.225, 7.96, 1.078], [9.218, 10.396, 10.868], [1.064, 9.919, 7.504], [2.848, 10.53, 9.232], [10.472, 9.101, 8.937], [10.858, 1.707, 0.435], [11.358, 0.14, 9.763], [5.045, 7.926, 10.839], [3.354, 4.581, 2.845], [6.711, 10.374, 3.292], [10.23, 1.143, 3.895], [9.807, 7.039, 2.744], [3.388, 1.717, 0.954], [8.286, 9.969, 5.43], [9.152, 7.9, 0.363], [3.67, 3.728, 10.618], [5.342, 5.598, 6.55], [5.246, 7.853, 5.502], [3.612, 9.367, 4.351], [1.734, 6.68, 2.811], [0.857, 7.247, 8.109], [7.838, 5.543, 1.696], [5.783, 3.915, 1.881], [1.459, 9.265, 2.932], [5.416, 10.127, 9.446], [9.847, 9.696, 2.256], [1.484, 11.293, 0.644], [7.473, 8.622, 9.855], [1.745, 1.892, 10.342], [7.193, 9.604, 0.901], [7.599, 5.903, 8.11], [10.55, 8.405, 6.423], [5.194, 5.102, 9.045], [7.067, 0.966, 4.856], [11.289, 4.888, 9.156], [2.678, 0.807, 7.254]], "Si": [[2.994, 0.153, 1.22], [8.119, 3.963, 4.485], [4.164, 10.959, 10.06], [1.587, 8.013, 1.92], [1.04, 5.649, 8.341], [10.129, 8.249, 1.664], [3.313, 2.179, 10.801], [0.094, 8.618, 7.684], [8.297, 6.488, 2.941], [10.071, 10.58, 9.49], [2.527, 10.583, 7.63], [3.521, 2.16, 6.851], [7.023, 10.722, 4.859], [6.615, 9.091, 2.339], [7.404, 3.948, 1.626], [6.55, 1.997, 5.993], [0.603, 0.915, 11.113], [4.399, 7.738, 0.915], [4.819, 6.316, 5.199], [4.839, 5.082, 2.443], [6.021, 6.024, 7.983], [4.516, 9.298, 5.656], [1.374, 3.795, 5.651], [8.267, 9.118, 11.2], [2.384, 10.291, 3.837], [3.735, 4.426, 9.151], [10.295, 2.024, 5.195], [2.362, 5.533, 3.708], [5.841, 8.57, 9.613], [8.856, 1.314, 7.798]], "Sr": [[0.362, 2.534, 8.38], [8.301, 8.303, 7.17], [9.119, 0.95, 1.759], [8.911, 4.5, 9.844], [10.635, 10.12, 4.586]]}}, "run_times": ["melt and quench on the learned potential PET-MAD-S 1.6 (with VASP's single points, to correct its pressure), 6 runs (98 to 101 atoms): 4,332 to 8,133 s each on 4 vCPUs (AMD EPYC, Intel Xeon).", "r²SCAN+rVV10 relaxation in VASP, 6 runs (98 to 101 atoms): 291 to 2,433 s each on 16 vCPUs (AMD EPYC).", "r²SCAN response to a field in VASP, 4 runs (98 to 101 atoms): 625 to 1,760 s each on 16 vCPUs (AMD EPYC, Intel Xeon).", "r²SCAN+rVV10 force constants in VASP, 4 runs (98 to 101 atoms): 450 to 749 s each on 16 vCPUs (AMD EPYC, Intel Xeon).", "r²SCAN+rVV10 elastic constants in VASP, 6 runs (98 to 101 atoms): 711 to 1,321 s each on 16 vCPUs (AMD EPYC, Intel Xeon).", "HSE06 levels in VASP, 4 runs (98 to 101 atoms): 166 to 218 s each on 16 vCPUs (AMD EPYC).", "r²SCAN optical spectrum in VASP, 4 runs (98 to 101 atoms): 502 to 785 s each on 16 vCPUs (AMD EPYC).", "r²SCAN response to a field in VASP (again, by damped steps, as the Born charges had missed their sum rule), 2 runs (98 to 101 atoms): 1,184 to 2,618 s each on 16 vCPUs (AMD EPYC, Intel Xeon)."]}